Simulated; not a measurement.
{"formula": "LaF3", "space_group": "P-3c1", "property": "barrier to an ion's migration", "of": {"ion": "La", "charge": 3, "mechanism": "interstitial", "path": "the easiest"}, "method": {"name": "a search for hops in the learned potential PET-MAD, which gave no path to be calculated in r²SCAN", "program": "UPET 0.3.1 and ASE 3.30", "known_error": "For insulators' own interstitials we have compared only four barriers with measurements, and plain r²SCAN was 0.2 to 0.4 eV too low for F in three fluorites, and 0.06 for Ag in AgBr."}, "notes": ["Within one search, any second potential only recalculates the energies, with no atom moved, and its figures aren't given here.", "The remaining notes are on the crystal's structure and ground state.", "The gap of a halide in r²SCAN is typically 25 to 35% too narrow, by our tests."], "values": {"barrier_eV": null}, "structure": {"cell": {"a": 7.184, "c": 7.35}, "sites": [["La", "6f", 0.3419, 0, 0.25], ["F", "2a", 0, 0, 0.25], ["F", "4d", "1/3", "2/3", 0.1828], ["F", "12g", 0.0562, 0.3678, 0.9187]], "relaxed_in": "r²SCAN", "starting_structure": "a measured one from the Crystallography Open Database"}, "ground_state": {"method": "r²SCAN", "program": "dft", "energy_above_hull_meV_per_atom": 0, "magnetic_order": "none"}, "notes_on_the_results": {"notes": ["No barrier is given, since in the learned potential PET-MAD the atoms round the interstitial rearrange too far for it to be followed from site to site. That rests on structures that the potential relaxed and DFT didn't."]}, "run_times": {"this_property": ["The learned potential PET-MAD, relaxations and nudged elastic bands for an interstitial's hops, unfinished (73 atoms): 40 s on 16 vCPUs (AMD EPYC)."]}}